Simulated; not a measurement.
{"formula": "V3Zn2N", "space_group": "P4_132", "property": "Raman spectrum", "method": {"name": "harmonic modes at Γ, from force constants by perturbation theory in r²SCAN", "program": "The DFT code, with our own scripts for the modes and their symmetries", "known_error": "In our tests on 8 metals, half of 23 measured Raman lines were met within 2.1%, but three were 13 to 15% off."}, "notes": ["Only a few kinds of bond are examined in naming a mode's motion, so it may also stretch others.", "The lines' areas aren't calculated.", "The k-points can move a metal's low modes far: in our tests a denser mesh raised one by half in one metal, and made a large imaginary one real in another."], "caution": "Some of these results are doubtful; see the notes after them.", "structure": {"cell": {"a": 6.521}, "sites": [["V", "12d", 0.125, 0.2122, 0.4622], ["Zn", "8c", 0.0731, 0.0731, 0.0731], ["N", "4a", 0.375, 0.375, 0.375]], "relaxed_in": "r²SCAN", "starting_structure": "a calculated one from the Materials Project"}, "values": {"lines_allowed_by_symmetry": 16, "strongest_line_cm-1": null, "strongest_line_percent_of_area": null, "strongest_line_efficiency_1e-9_per_cm_per_sr": null, "total_efficiency_1e-9_per_cm_per_sr": null, "lines": [{"frequency_cm-1": 126, "symmetry": "E", "kinetic_energy_and_motion": "Zn 96%"}, {"frequency_cm-1": 176, "symmetry": "A1", "kinetic_energy_and_motion": "Zn 84%, V 16%"}, {"frequency_cm-1": 181, "symmetry": "T2", "kinetic_energy_and_motion": "Zn 90%"}, {"frequency_cm-1": 217, "symmetry": "E", "kinetic_energy_and_motion": "V 79%, Zn 18%"}, {"frequency_cm-1": 222, "symmetry": "T2", "kinetic_energy_and_motion": "Zn 65%, V 35%"}, {"frequency_cm-1": 238, "symmetry": "E", "kinetic_energy_and_motion": "V 98%"}, {"frequency_cm-1": 247, "symmetry": "T2", "kinetic_energy_and_motion": "Zn 78%, V 22%"}, {"frequency_cm-1": 249, "symmetry": "T2", "kinetic_energy_and_motion": "V 96%"}, {"frequency_cm-1": 259, "symmetry": "E", "kinetic_energy_and_motion": "V 73%, Zn 21%"}, {"frequency_cm-1": 287, "symmetry": "T2", "kinetic_energy_and_motion": "Zn 57%, V 42%"}, {"frequency_cm-1": 288, "symmetry": "E", "kinetic_energy_and_motion": "Zn 64%, V 36%"}, {"frequency_cm-1": 300, "symmetry": "A1", "kinetic_energy_and_motion": "V 84%, Zn 16%"}, {"frequency_cm-1": 305, "symmetry": "T2", "kinetic_energy_and_motion": "V 91%"}, {"frequency_cm-1": 334, "symmetry": "T2", "kinetic_energy_and_motion": "V 96%"}, {"frequency_cm-1": 582, "symmetry": "T2", "kinetic_energy_and_motion": "N 92%; stretches V–N"}, {"frequency_cm-1": 587, "symmetry": "E", "kinetic_energy_and_motion": "N 90%; stretches V–N"}], "optical_modes_by_where_symmetry_allows_them": {"Raman": "2A1 + 6E + 8T2", "infrared": "9T1", "neither Raman nor infrared": "4A2"}}, "ground_state": {"method": "r²SCAN", "program": "dft", "energy_above_hull_meV_per_atom": 0, "magnetic_order": "none"}, "notes_on_the_results": {"notes": ["In r²SCAN the crystal has no gap, so any laser would be in resonance.", "A separate calculation of its harmonic spectrum, by frozen waves, found no imaginary mode at its own wavevectors."]}, "run_times": {"this_property": ["r²SCAN DFPT Γ-point phonons with their ground state (24 atoms, 500 k-points): 90 min on 16 vCPUs (AMD EPYC)."]}}